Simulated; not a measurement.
{"formula": "Ba2InO3Cl", "space_group": "P4/nmm", "property": "infrared spectrum", "method": {"name": "r²SCAN, from the harmonic vibrations at Γ and the Born charges", "program": "dft", "known_error": "In our tests of r²SCAN on 200 measured infrared and Raman lines of 41 crystals, half of the frequencies were within 1.6% and nine in ten within 7%, soft ones worst, but no intensity was compared with a measurement."}, "notes": ["By symmetry, the optical modes are 6A1g + B1g + 7Eg, seen in Raman spectra alone; 5A2u + 6Eu, seen in infrared spectra alone; and B2u, seen in neither.", "Only a few kinds of bond are examined in naming a mode's motion, so it may also stretch others.", "The lines are at their harmonic, transverse frequencies. Stability away from Γ wasn't calculated. Intensities are areas, averaged over directions and for a mole of the formula as it's written. A relative one has the largest as 100, and is null where symmetry forbids the line. Brackets give the direction of the field that is absorbed. Only the main shares of the kinetic energy are given.", "The remaining notes are on the crystal's structure and ground state.", "The gap in r²SCAN is typically 20 to 30% too narrow, by our tests."], "values": {"infrared_active_lines": 11, "strongest_line_cm-1": 248, "its_intensity_km_per_mol": 1125, "total_intensity_km_per_mol": 3805, "highest_polar_longitudinal_frequency_cm-1": 615, "lines": [{"frequency_cm-1": 40, "symmetry": "Eg", "relative_intensity": null, "raman_active": true, "kinetic_energy": "Ba 59%, In 26%"}, {"frequency_cm-1": 62, "symmetry": "Eu (⊥ c)", "relative_intensity": 10, "raman_active": false, "kinetic_energy": "Ba 89%"}, {"frequency_cm-1": 69, "symmetry": "Eg", "relative_intensity": null, "raman_active": true, "kinetic_energy": "Ba 89%"}, {"frequency_cm-1": 84, "symmetry": "A1g", "relative_intensity": null, "raman_active": true, "kinetic_energy": "Ba 61%, In 22%"}, {"frequency_cm-1": 95, "symmetry": "A2u (∥ c)", "relative_intensity": 8, "raman_active": false, "kinetic_energy": "Ba 52%, Cl 43%"}, {"frequency_cm-1": 104, "symmetry": "Eu (⊥ c)", "relative_intensity": 32, "raman_active": false, "kinetic_energy": "O 46%, In 25%, Ba 21%"}, {"frequency_cm-1": 114, "symmetry": "Eg", "relative_intensity": null, "raman_active": true, "kinetic_energy": "In 41%, Ba 27%, O 27%"}, {"frequency_cm-1": 131, "symmetry": "A1g", "relative_intensity": null, "raman_active": true, "kinetic_energy": "In 53%, Ba 41%"}, {"frequency_cm-1": 140, "symmetry": "A2u (∥ c)", "relative_intensity": 16, "raman_active": false, "kinetic_energy": "Ba 48%, In 32%"}, {"frequency_cm-1": 147, "symmetry": "A1g", "relative_intensity": null, "raman_active": true, "kinetic_energy": "Ba 73%"}, {"frequency_cm-1": 151, "symmetry": "Eu (⊥ c)", "relative_intensity": 27, "raman_active": false, "kinetic_energy": "O 42%, Cl 32%, In 21%"}, {"frequency_cm-1": 159, "symmetry": "Eu (⊥ c)", "relative_intensity": 1, "raman_active": false, "kinetic_energy": "Cl 45%, Ba 25%, O 16%"}, {"frequency_cm-1": 168, "symmetry": "Eg", "relative_intensity": null, "raman_active": true, "kinetic_energy": "Cl 82%"}, {"frequency_cm-1": 169, "symmetry": "A2u (∥ c)", "relative_intensity": 2, "raman_active": false, "kinetic_energy": "Ba 40%, Cl 33%, In 26%"}, {"frequency_cm-1": 174, "symmetry": "A1g", "relative_intensity": null, "raman_active": true, "kinetic_energy": "Cl 77%, Ba 21%"}, {"frequency_cm-1": 176, "symmetry": "Eg", "relative_intensity": null, "raman_active": true, "kinetic_energy": "O 70%, In 17%"}, {"frequency_cm-1": 209, "symmetry": "B1g", "relative_intensity": null, "raman_active": true, "kinetic_energy": "O 100%"}, {"frequency_cm-1": 210, "symmetry": "B2u", "relative_intensity": null, "raman_active": false, "kinetic_energy": "O 100%"}, {"frequency_cm-1": 248, "symmetry": "Eg", "relative_intensity": null, "raman_active": true, "kinetic_energy": "O 89%"}, {"frequency_cm-1": 248, "symmetry": "Eu (⊥ c)", "relative_intensity": 100, "raman_active": false, "kinetic_energy": "O 88%"}, {"frequency_cm-1": 331, "symmetry": "A2u (∥ c)", "relative_intensity": 42, "raman_active": false, "kinetic_energy": "O 84%"}, {"frequency_cm-1": 395, "symmetry": "A1g", "relative_intensity": null, "raman_active": true, "kinetic_energy": "O 92%"}, {"frequency_cm-1": 528, "symmetry": "Eu (⊥ c)", "relative_intensity": 68, "raman_active": false, "kinetic_energy": "O 94%", "motion": "stretches In–O"}, {"frequency_cm-1": 529, "symmetry": "Eg", "relative_intensity": null, "raman_active": true, "kinetic_energy": "O 94%", "motion": "stretches In–O"}, {"frequency_cm-1": 551, "symmetry": "A1g", "relative_intensity": null, "raman_active": true, "kinetic_energy": "O 93%", "motion": "stretches In–O"}, {"frequency_cm-1": 575, "symmetry": "A2u (∥ c)", "relative_intensity": 32, "raman_active": false, "kinetic_energy": "O 95%", "motion": "stretches In–O"}]}, "structure": {"origin_choice": 2, "cell": {"a": 4.238, "c": 15.067}, "sites": [["Ba", "2c", 0.25, 0.25, 0.0946], ["Ba", "2c", 0.25, 0.25, 0.3511], ["In", "2c", 0.25, 0.25, 0.7868], ["O", "2c", 0.25, 0.25, 0.9255], ["O", "4f", 0.75, 0.25, 0.237], ["Cl", "2c", 0.25, 0.25, 0.5751]], "relaxed_in": "r²SCAN", "starting_structure": "a calculated one from the Materials Project"}, "ground_state": {"method": "r²SCAN", "program": "dft", "energy_above_hull_meV_per_atom": 0, "magnetic_order": "none"}, "notes_on_the_results": {"notes": ["The Born charges, as means over directions and each element's atoms, are 2.61 for Ba, 3.19 for In, −2.34 for O and −1.40 for Cl. A line's dipole needn't follow from the mean Born charges, since their principal values run from −2.95 to −1.88 for O."]}, "run_times": {"this_property": ["r²SCAN DFPT Γ-point phonons, permittivity and Born charges with their ground state (14 atoms, 32 k-points, further k-points of its own for the field's response): 21 s on 16 vCPUs (Intel Xeon)."]}}